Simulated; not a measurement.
{"formula": "Th2MgRuTl", "space_group": "P2_1/m", "property": "Bader charges", "method": {"name": "r²SCAN, with Bader's analysis of the density", "program": "our DFT code", "known_error": "In our tests on over 100 crystals, our DFT code's and VASP's mean charges of an element differed by 0.01 e in the median, and by about 0.3 e at most, in perchlorates, where our DFT code's match a calculation with all the electrons."}, "notes": ["Sites are numbered by element in the order of the structure's list, and are given only where an element's atoms differ by 0.05 e or more.", "A Bader charge is not an oxidation state: in a salt it's usually smaller, and in an alloy it also counts how the atoms share the space.", "Our own script averages the atoms' charges, and gives any maximum of the density on a bond between two like atoms of a non-metal or metalloid to those atoms.", "Electrons between the atoms, as in an electride, count as an atom's unless the density has a maximum there.", "The values leave out spin–orbit coupling."], "structure": {"cell": {"a": 8.241, "b": 4.036, "c": 8.371, "beta": 108.1}, "sites": [["Th", "2e", 0.0115, 0.25, 0.2304], ["Th", "2e", 0.6596, 0.25, 0.4104], ["Mg", "2e", 0.3525, 0.25, 0.9326], ["Ru", "2e", 0.1181, 0.25, 0.6179], ["Tl", "2e", 0.6846, 0.25, 0.8239]], "relaxed_in": "r²SCAN", "starting_structure": "a calculated one from the Alexandria database"}, "values": {"mean_charges_e": {"Th": 1.33, "Mg": 1.35, "Ru": -2.02, "Tl": -1.99}, "charges_of_unlike_sites_e": {"Th1": 1.39, "Th2": 1.27}, "mean_basin_volumes_Å3": {"Th": 27.2, "Mg": 8.6, "Ru": 27.3, "Tl": 41.9}}, "ground_state": {"method": "r²SCAN", "program": "our DFT code", "energy_above_hull_meV_per_atom": 0, "magnetic_order": "none"}, "run_times": {"this_property": ["Our DFT code, r²SCAN single point with Bader charges (10 atoms, 336 k-points): 27 s on 16 vCPUs (Intel Xeon)."]}}